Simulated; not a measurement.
{"formula": "ZrTi3Bi2", "space_group": "C2/m", "property": "magnetic ground state among collinear orders", "method": {"name": "r²SCAN", "program": "dft", "known_error": "On metals with no moment on V to Ni or in an f shell in our tests, it told rightly whether a magnet has a net moment or is an antiferromagnet in 4 of 7, gave moments to 7 of 18 that have no magnetic order, and made weak magnets' moments several times too large. Its competing phases and elements may have used any of our builds. Put on one zero, their energies agreed within 0.13 meV per atom in nine of ten, but about one magnetic run in fifty ended in another state."}, "notes": ["The moments are spins alone, and a site's is that within a sphere whose radius is about 0.4 of its atom's shortest bond.", "A label such as Ti1 counts that element's sites, in the structure's order.", "The values with spin–orbit coupling rest on a further run, with no atom moved and the spins started along c. All the others leave it out.", "r²SCAN can give a metal moments that are too large, or that the real one lacks, and can choose the wrong order."], "caution": "Some of these results are doubtful; see the notes after them.", "structure": {"cell": {"a": 17.435, "b": 3.792, "c": 10.211, "beta": 122.89}, "sites": [["Zr", "4i", 0.1108, 0, 0.0676], ["Ti", "4i", 0.0432, 0, 0.6767], ["Ti", "4i", 0.3247, 0, 0.0969], ["Ti", "4i", 0.4086, 0, 0.4673], ["Bi", "4i", 0.2308, 0, 0.7478], ["Bi", "4i", 0.4726, 0, 0.8028]], "relaxed_in": "r²SCAN", "starting_structure": "a calculated one from the Alexandria database"}, "values": {"magnetic_order": "antiferromagnetic", "kind_of_order_is_decided_in_this_method": true, "net_moment_μB_per_formula_unit": 0.0, "site_moments_μB": {"Zr": [0.05, -0.05], "Ti1": [0.39, -0.39], "Ti2": [0.65, -0.65], "Ti3": [1.02, -1.02]}, "with_spin_orbit": {"sizes_of_spin_moments_μB": {"Ti": {"from": 0.38, "to": 1.03}}}, "without_it_on_the_same_k_points": {"sizes_of_spin_moments_μB": {"Ti": {"from": 0.39, "to": 1.02}}}, "list_of_orders": [{"order": "the ground state's order (spins opposed in half of the Ti1–Ti3 pairs at 2.81 Å, half of the Ti1–Ti2 pairs at 2.92 Å, none at 4.46 Å and all of the Ti1–Ti3 pairs at 7.11 Å)", "energy_meV_per_magnetic_atom": -18.2}, {"order": "spins opposed in half of the Ti1–Ti3 pairs at 2.81 Å, none of the Ti1–Ti2 pairs at 2.92 Å, none at 4.46 Å and all of the Ti1–Ti3 pairs at 7.11 Å", "energy_meV_per_magnetic_atom": -15.7}, {"order": "spins opposed in half of the Ti1–Ti3 pairs at 2.81 Å, half of the Ti1–Ti2 pairs at 2.92 Å, none at 4.46 Å and none of the Ti1–Ti3 pairs at 7.11 Å", "energy_meV_per_magnetic_atom": -15.1}, {"order": "parallel spins (0.3 μB on Ti)", "energy_meV_per_magnetic_atom": 0}]}, "ground_state": {"method": "r²SCAN", "program": "dft", "energy_above_hull_meV_per_atom": 103}, "notes_on_the_results": {"notes": ["By their coarse meshes of k-points, the list's energies can be several meV off.", "Spins are opposed in all of the Ti3–Ti3 pairs at 2.88 Å and in half of the Ti2–Ti2 pairs at 2.95 Å.", "This is the lowest state found from 43 collinear starts. The list's distances and energies, per magnetic atom, are from rougher runs with fewer k-points, on the structure relaxed from parallel spins. With the two compared states relaxed and with the full k-points, this state lies 33 meV per magnetic atom below parallel spins. The list leaves out further states, from −12.4 up. The atoms that count as magnetic here are 2/3 of the Ti.", "In its magnetic order, a distortion strains the crystal by up to 0.3% and shifts atoms by up to 0.06 Å, which is averaged out in the structure that is given."]}}